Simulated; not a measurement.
{"formula": "Y3ONS2", "space_group": "C2/m", "property": "point defect", "of": {"defect": "Eu on Y's site", "site": ["Y", "4i", 0.1967, 0, 0.672]}, "method": {"name": "HSE06 supercell at one k-point, with the atoms held where r²SCAN left them after a search in PBEsol, and corrected for its size", "program": "VASP 6.6.1, with our DFT code for the band gap and the permittivities, and pydefect 0.10.1 for the correction", "known_error": "Levels of a 4f shell weren't checked against measurement, but in r²SCAN Eu's lay 1.1 and 2.9 eV nearer the valence band, in two crystals, than an empirical model of spectra puts them."}, "notes": ["Each charge's spin was set by Hund's rule. An electron that might trap itself beside it wasn't sought.", "The remaining notes are on the crystal's structure and ground state.", "The gap in r²SCAN is typically 20 to 30% too narrow, by our tests."], "caution": "Some of these results are doubtful; see the notes after them.", "structure": {"cell": {"a": 15.134, "b": 3.825, "c": 9.522, "beta": 99.54}, "sites": [["Y", "4i", 0.0524, 0, 0.2625], ["Y", "4i", 0.1967, 0, 0.672], ["Y", "4i", 0.3895, 0, 0.0555], ["O", "4i", 0.4599, 0, 0.8613], ["N", "4i", 0.0951, 0, 0.8055], ["S", "4i", 0.2152, 0, 0.1519], ["S", "4i", 0.3648, 0, 0.5302]], "relaxed_in": "r²SCAN", "starting_structure": "a calculated one, made by putting other elements into a structure from the Materials Project or the Crystallography Open Database and relaxing it with the learned potential PET-OMat"}, "values": {"stable_charges": null, "transition_levels": null}, "ground_state": {"method": "r²SCAN", "program": "our DFT code", "energy_above_hull_meV_per_atom": 7, "magnetic_order": "none"}, "notes_on_the_results": {"notes": ["Charges from +2 to −2 were calculated, in a supercell of 56 atoms whose images lie 9.5 Å apart. There, at one mean-value k-point, away from Γ, VASP relaxed 18 defect structures with PBEsol, and then, with r²SCAN, the best at each charge that the defect held. A relaxation stops, often at its first step in the second functional, once it is predicted to gain under 4 meV more in the first or 8 meV in the second, and that gain is counted. One that runs out of steps may have up to 50 meV left. The size correction (after Kumagai and Oba) uses a static permittivity of 12.4 to 14.9 by axis. Of three sites it is on the one that is lowest at a charge of 0, by 0.11 and 0.25 eV in PBEsol. Its other charges were started only there, and on another site its levels may differ.", "VASP then ran HSE06 on three of the defect's structures and on the perfect cell, with the atoms held. Those are the states that were stable in r²SCAN or might become so, with any other spin that lay lowest in PBEsol but that neither of the two could hold, and the hybrid hasn't tested any other charge. The valence-band top is the perfect cell's highest level, moved by r²SCAN's step from its k-point to the true top, and the gap of 3.2 eV is HSE06's by our DFT code.", "Its levels in HSE06 aren't settled, since not every run finished soundly.", "Counting from the valence-band top, the study from r²SCAN's energies, in the same gap, has (0/−1) at 1.94 eV.", "These further numbers aren't settled. By HSE06's own states, at 0 and −1, (0/−1) lies 1.17 eV below the conduction-band bottom."]}, "run_times": {"this_property": ["Our DFT code, r²SCAN single point (14 atoms, 36 k-points): 8 s on 4 vCPUs (AMD EPYC).", "Our DFT code, HSE06 single point with band energies (14 atoms, 36 k-points, bands at 3 k-points): 80 s on 16 vCPUs (AMD EPYC).", "Our DFT code, r²SCAN single point with band energies (14 atoms, 81 k-points, bands at 4 k-points): 13 s on 4 vCPUs (AMD EPYC).", "Our DFT code, r²SCAN DFPT Γ-point phonons, permittivity and Born charges with their ground state (14 atoms, 60 k-points, further k-points of its own for the field's response): 60 s on 16 vCPUs (AMD EPYC).", "pydefect, finite-size charge corrections, 18 runs: 2 to 4 s each on 4 vCPUs, summing to 43 s.", "Its runs, timed or not, include those on the perfect crystal, and the semilocal search for the defect's structures."]}}